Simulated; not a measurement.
{"conductor": "TaN (WC type)", "boundary": "(21-33) twin boundary", "disorientation_deg": 96, "series": ["The resistance of grain boundaries in TaN (WC type): twins by 180° about the boundary's normal", "The resistance of the (21-33) twin boundary in WC type conductors"], "method": "Landauer transmission at zero bias between two semi-infinite perfect crystals, from plane-wave PAW DFT in our DFT code, in r²SCAN, PBEsol and LAK (the meta-GGA of Lebeda, Aschebrock and Kümmel), all on one structure. The junction's potential comes from a slab of 202 atoms, with about 25 Å or more of each crystal, k-points that span 57 Å or more, Fermi–Dirac occupations at 300 K and no search for lower electronic states. Each crystal's potential comes from a bulk run of its own. The plane waves fade out smoothly around 510 eV in r²SCAN, 480 eV in PBEsol and 570 eV in LAK. The conductance per area, G, is averaged over the electrons' energies at 300 K, with the atoms at rest, and is summed over 1,214 inequivalent k-points in r²SCAN, which the program refined. With G₁ and G₂ the perfect crystals' ballistic conductances, the specific resistance is 1/G − (1/G₁ + 1/G₂)/2, a formula that takes the arriving electrons' directions to be randomised. 1 fΩ m² is 10⁻¹⁵ Ω m². In r²SCAN, PBEsol and LAK we left out the program's second self-consistent run, at 300 K and on refined k-points.", "structure_found_by": "The clean boundary is flat, ordered and at 0 K. 4,117 trials on interatomic potentials, ranked by the learned potential PET-MAD, proposed its forms, at the crystal's own composition. r²SCAN relaxed the best in a periodic bicrystal, whose boundaries are about 14 Å apart, and this is the lowest that ended soundly, or the simplest that ties with it. It was then set between two perfect crystals at r²SCAN's lattice, which were held at the offset of that bicrystal's grains, and r²SCAN relaxed the 19 Å between them again, in a slab with about 7 Å or more of each.", "tests": "On 15 ordered grain boundaries in 11 conductors, 25 Å of each crystal in the slab changed the resistance by at most 0.5%. Relaxing a region about 10 Å thicker around each of those boundaries changed its resistance by at most 2%. As a second code, SIESTA with TBtrans repeated 200 of our smaller ordered boundaries in PBEsol, on the same structures and by the same formula. Of those, 95 had a guest, and 183 were drawn at random. It gave no result on 2 more. Our DFT code's whole resistance differed from SIESTA's by a median 1.3%, and by at most 20%.", "lab_check": "We found no usable measurement of the resistance of a boundary or fault in such a compound. On elemental metals' clean boundaries this method missed its lab check, as in earlier studies, since real polycrystals resisted up to several times as much.", "doubts": ["Some of these results are doubtful; see the notes after them."], "results": {"r²SCAN": {"specific_resistance_fOhm_m2": 74.9, "conductance_per_fOhm_m2": 0.009225, "perfect_crystal's_ballistic_conductance_per_fOhm_m2": 0.0299, "percent_of_channels_reflected": 69.1, "program's_estimate_of_the_k_sum's_error_in_the_conductance_percent": 1.0}, "PBEsol": {"specific_resistance_fOhm_m2": 51.2, "conductance_per_fOhm_m2": 0.01308, "perfect_crystal's_ballistic_conductance_per_fOhm_m2": 0.0397, "percent_of_channels_reflected": 67.0, "program's_estimate_of_the_k_sum's_error_in_the_conductance_percent": 0.9}, "LAK": {"specific_resistance_fOhm_m2": 87.0, "conductance_per_fOhm_m2": 0.007801, "perfect_crystal's_ballistic_conductance_per_fOhm_m2": 0.0243, "percent_of_channels_reflected": 67.8, "program's_estimate_of_the_k_sum's_error_in_the_conductance_percent": 1.0}, "PBEsol+SOC": {"no_result": "It ran out of memory."}}, "range_across_methods_as_percent_of_their_mean": 50.3, "resistivity_that_one_such_boundary_across_a_line_every_10_nm_would_add_uOhm_cm": {"r²SCAN": 749, "PBEsol": 512, "LAK": 870}, "copper_calculated_likewise": {"boundary": "Σ5 (210)[001] symmetric tilt boundary", "specific_resistance_fOhm_m2": {"r²SCAN": 0.142, "PBEsol": 0.14, "LAK": 0.146}, "this_boundary's_over_that": {"r²SCAN": 530, "PBEsol": 370, "LAK": 600}}, "the_boundary": {"about": "In r²SCAN, for the clean boundary in the periodic bicrystal. A bond joins unlike atoms within 2.78 Å. An atom is disturbed if its neighbours lie, as a root mean square, over a tenth of the shortest bond from their places in either grain.", "lattice_constants_A": [2.937, 2.937, 2.885], "energy_J_m2": 3.17, "excess_volume_A3_per_A2": 0.73, "repeat's_area_A2": 31.7, "the_boundary's_plane_is": "no mirror or glide plane", "disturbed_atoms_per_nm2": 44.2, "net_bonds_missing_per_nm2": 22.1, "shortest_distances_A": {"bicrystal": {"N–N": 2.76, "N–Ta": 1.99, "Ta–Ta": 2.65}, "bulk": {"N–N": 2.88, "N–Ta": 2.23, "Ta–Ta": 2.88}}}, "its_electrons": {"method": "r²SCAN", "percent_reflected_at_0.15_eV_below_the_Fermi_level_at_it_and_0.15_eV_above": [53, 70, 80], "least_and_most_Bader_charge_e": {"between_the_crystals": {"Ta": [1.3, 1.87], "N": [-1.68, -1.62]}, "in_the_lower_crystal": {"N": -1.66, "Ta": 1.66}}}, "structure": {"repeat_in_the_plane_A": [[4.1164, 0.0, 0.0], [1.0474, 7.6983, 0.0]], "lower_crystal": {"fills_the_heights_below_A": 4.042, "vectors_A": [[-4.1164, 0.0, 0.0], [-1.0474, -7.6983, 0.0], [1.0474, 2.6578, 0.6798]], "atoms_A": [["Ta", 0.879, 3.683, 7.044], ["N", 0.915, 3.118, 9.197]]}, "atoms_between_A": [["Ta", 1.855, 0.75, 4.324], ["N", 4.96, 7.607, 4.436], ["Ta", 2.902, 3.409, 5.008], ["N", 0.845, 2.569, 5.117], ["Ta", 3.95, 6.065, 5.688], ["N", 1.894, 5.227, 5.798], ["Ta", 3.951, 1.024, 6.361], ["N", 1.893, 0.181, 6.471], ["Ta", 0.881, 3.687, 7.052], ["N", 2.943, 2.848, 7.157], ["Ta", 1.931, 6.337, 7.731], ["N", 3.994, 5.499, 7.841], ["Ta", 1.931, 1.299, 8.388], ["N", 3.992, 0.45, 8.498], ["Ta", 2.978, 3.961, 9.109], ["N", 0.927, 3.142, 9.199], ["Ta", 4.044, 6.609, 9.783], ["N", 1.978, 5.764, 9.918], ["Ta", 4.029, 1.589, 10.395], ["N", 1.975, 0.734, 10.498], ["N", 3.067, 3.369, 11.136], ["Ta", 0.934, 4.251, 11.253], ["Ta", 2.05, 6.903, 11.831], ["N", 4.18, 6.154, 11.905], ["Ta", 2.014, 1.88, 12.36], ["N", 4.082, 0.994, 12.442], ["N", 1.371, 3.478, 13.349], ["Ta", 4.016, 7.438, 13.784], ["Ta", 2.268, 4.821, 14.504], ["N", 4.44, 5.657, 14.837], ["Ta", 1.249, 2.189, 15.151], ["N", 3.362, 3.044, 15.421], ["Ta", 1.342, 7.213, 15.992], ["N", 2.349, 0.347, 15.999], ["Ta", 4.356, 4.554, 16.61], ["N", 2.332, 5.385, 16.73], ["Ta", 3.307, 1.905, 17.246], ["N", 1.259, 2.739, 17.391], ["Ta", 3.326, 6.948, 17.971], ["N", 0.219, 0.094, 18.096], ["Ta", 2.264, 4.287, 18.644], ["N", 4.329, 5.126, 18.767], ["Ta", 1.22, 1.635, 19.318], ["N", 3.278, 2.47, 19.43], ["Ta", 1.222, 6.672, 20.008], ["N", 3.279, 7.514, 20.124], ["Ta", 4.287, 4.013, 20.683], ["N", 2.23, 4.854, 20.803], ["Ta", 3.24, 1.358, 21.362], ["N", 1.182, 2.197, 21.478], ["Ta", 3.24, 6.398, 22.045], ["N", 1.182, 7.238, 22.16], ["Ta", 2.192, 3.74, 22.725], ["N", 4.249, 4.58, 22.838]], "upper_crystal": {"fills_the_heights_above_A": 23.122, "vectors_A": [[4.1164, 0.0, 0.0], [1.0474, 7.6983, 0.0], [-1.0474, -2.6578, 0.6798]], "atoms_A": [["Ta", 4.285, 4.016, 20.686], ["N", 4.248, 4.581, 22.839]]}}, "notes_on_the_results": {"doubts": ["Few or none of the search's random starts led straight to this form, so a lower one may well exist.", "In r²SCAN, PBEsol and LAK: a crystal has few channels. "]}, "run_times": ["r²SCAN relaxation between two leads, in our DFT code (94 atoms): 29 s on one H100.", "r²SCAN transmission in our DFT code (202 atoms): 344 s on one H100.", "PBEsol transmission in our DFT code (202 atoms): 372 s on one H100.", "LAK transmission in our DFT code (202 atoms): 325 s on one H100.", "transmission in our DFT code, with no result as it ran out of memory, 2 runs: 45 s each on one H100.", "PBEsol+SOC transmission in our DFT code, in which at least one calculation stopped for want of memory, 2 runs: 4 s each on 32 vCPUs (AMD EPYC)."]}